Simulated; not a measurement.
{"series": "Selective deposition: a layer of HCOOH [formic acid] on each surface", "what_changes": "the surface", "about": "These values are gathered from the members' own records, and the series may have further members that aren't given here. A pair of members is compared in the methods that have both. The methods disagree on it if two put it in opposite orders, each by more than any stated margin, and it's otherwise too close to tell if one is within that margin. Signs are counted likewise. A percentage is null where the mean size is within the margin. Agreement between methods doesn't show that they're right.", "quantities": [{"quantity": "the energy of adding the first molecule, in eV", "methods_and_checks": [{"for": ["amorphous Al₂O₃ with 7.2 OH per nm²", "amorphous HfO₂ with 6.7 OH per nm²", "amorphous SiO₂ with 4.1 OH per nm²", "amorphous Si₃N₄ with 4.3 NH₂ and 4.3 NH per nm²", "methylated amorphous SiO₂ (a model of SiOCH), with 2.8 Si–CH₃ and 1.4 OH per nm²"], "about": "Plane-wave PAW DFT on slabs in the DFT code, with no zero-point terms. Learned potentials proposed the packings, r²SCAN+rVV10 relaxed them, and any other method is a single point on those. Each energy is that of its own equation, and the full layer is by our own criterion. A lower packing may exist. This method's transition states missed our check against measurements: r²SCAN+rVV10 put 18 of 19, mostly of small molecules on silicon and metals, lower against the gas than experiments do, and was off by 0.38 eV on average (76% of their mean size, or 3.7 decades in a rate at 250 °C), and rev-vdW-DF2 by 0.30 eV (59%). A second check judged r²SCAN+rVV10's mean errors by pass marks that we fixed beforehand. Its measurements are mostly of small molecules, and its desorptions mostly of weakly bound ones, near 200 K. The 55 free-energy barriers to desorption from metals were 22% off, mostly too high, which passes, but is no better than guessing one value for all (rev-vdW-DF2 was 30% off, mostly too low, and misses). Without Au and Ag r²SCAN+rVV10's error is 32%, which would miss. The 31 on bare oxides and graphite were 18% off, which passes (rev-vdW-DF2 was 29% off, and misses). The 20 prefactors of desorption were 1.5 decades off, mostly too high, which only just passes, but is no better than guessing one value for all. The 16 free-energy barriers to a first reaction on metals were 26% off, mostly too low, which misses (rev-vdW-DF2 was 26% off, mostly too low, and misses). The 14 free-energy barriers to a layer's decomposition on metals were 51% off, mostly too high, which misses, and is no better than guessing one value for all (rev-vdW-DF2 was 50% off, and misses). The worst was four times too high, in a perfect layer that left its fragments no free site, and 3 more layers gave no value. The 10 chances that a precursor reacts at a collision were 4.2 decades off, too high in 8, which misses, and is no better than guessing one value for all (rev-vdW-DF2 was 4.0 decades off, too high in 8, and misses). About half of those references are our estimates from the dose that saturates a face, whereas the calculation is for its best site. The 12 chances that H₂ or CH₄ reacts at a collision with a metal were 1.6 decades off, too high in 12, which passes (rev-vdW-DF2 was 1.0 decades off, too high in 10, and passes). The 43 full layers' densities were 27% off, which misses. On metals the outcome was right for 42 of 43 molecules that react on heating, and 18 of 27 that leave whole, which misses. Another 5 of its slowest cases hadn't ended. No rate was checked for a precursor of Mo, Ru or Hf, on a native oxide, or for any precursor on a layer. These are calculated steps on ideal slabs, and no forecast of whether or where a film grows, even where the methods agree. A rule that we built on such steps called 22 of 50 published cases of selective deposition rightly (44%), where always saying “no selectivity” gets 25."}, {"for": ["bare Cu(111)", "bare Mo(110)", "bare Ru(0001)", "bare TiN(100)", "bare W(110)"], "about": "Plane-wave PAW DFT on slabs in the DFT code, with no zero-point terms. Learned potentials proposed the packings, r²SCAN+rVV10 relaxed them, and any other method is a single point on those. Each energy is that of its own equation, and the full layer is by our own criterion. A lower packing may exist. This method's transition states missed our check against measurements: r²SCAN+rVV10 put 18 of 19, mostly of small molecules on silicon and metals, lower against the gas than experiments do, and was off by 0.38 eV on average (76% of their mean size, or 3.7 decades in a rate at 250 °C), and rev-vdW-DF2 by 0.30 eV (59%). A second check judged r²SCAN+rVV10's mean errors by pass marks that we fixed beforehand. Its measurements are mostly of small molecules, and its desorptions mostly of weakly bound ones, near 200 K. The 55 free-energy barriers to desorption from metals were 22% off, mostly too high, which passes, but is no better than guessing one value for all (rev-vdW-DF2 was 30% off, mostly too low, and misses). Without Au and Ag r²SCAN+rVV10's error is 32%, which would miss. The 31 on bare oxides and graphite were 18% off, which passes (rev-vdW-DF2 was 29% off, and misses). The 20 prefactors of desorption were 1.5 decades off, mostly too high, which only just passes, but is no better than guessing one value for all. The 16 free-energy barriers to a first reaction on metals were 26% off, mostly too low, which misses (rev-vdW-DF2 was 26% off, mostly too low, and misses). The 14 free-energy barriers to a layer's decomposition on metals were 51% off, mostly too high, which misses, and is no better than guessing one value for all (rev-vdW-DF2 was 50% off, and misses). The worst was four times too high, in a perfect layer that left its fragments no free site, and 3 more layers gave no value. The 10 chances that a precursor reacts at a collision were 4.2 decades off, too high in 8, which misses, and is no better than guessing one value for all (rev-vdW-DF2 was 4.0 decades off, too high in 8, and misses). About half of those references are our estimates from the dose that saturates a face, whereas the calculation is for its best site. The 12 chances that H₂ or CH₄ reacts at a collision with a metal were 1.6 decades off, too high in 12, which passes (rev-vdW-DF2 was 1.0 decades off, too high in 10, and passes). The 43 full layers' densities were 27% off, which misses. On metals the outcome was right for 42 of 43 molecules that react on heating, and 18 of 27 that leave whole, which misses. Another 5 of its slowest cases hadn't ended. No rate was checked for a precursor of Mo, Ru or Hf, on a native oxide, or for any precursor on a layer. The agreement is also counted without RPBE, for lack of a dispersion term. These are calculated steps on ideal slabs, and no forecast of whether or where a film grows, even where the methods agree. A rule that we built on such steps called 22 of 50 published cases of selective deposition rightly (44%), where always saying “no selectivity” gets 25."}], "members": [{"member": "amorphous Al₂O₃ with 7.2 OH per nm²", "note": "HCOOH + OH* → CHO₂* + H₂O, up to 4.5 per nm². Its own record lists a doubt.", "r²SCAN+rVV10": -0.77, "rev-vdW-DF2": -0.61, "optB88-vdW": -0.68, "HSE06-D3(BJ)": -0.71, "ωB97M-V": -0.83}, {"member": "amorphous HfO₂ with 6.7 OH per nm²", "note": "HCOOH + OH* → CHO₂* + H₂O, up to 6.7 per nm².", "r²SCAN+rVV10": -0.68, "rev-vdW-DF2": -0.56, "optB88-vdW": -0.63, "HSE06-D3(BJ)": -0.63, "ωB97M-V": -0.67}, {"member": "amorphous SiO₂ with 4.1 OH per nm²", "note": "HCOOH + OH* → CHO₂* + H₂O, up to 4.1 per nm². Its own record lists a doubt.", "r²SCAN+rVV10": -0.04, "rev-vdW-DF2": -0.04, "optB88-vdW": -0.08, "HSE06-D3(BJ)": -0.06, "ωB97M-V": -0.05}, {"member": "amorphous Si₃N₄ with 4.3 NH₂ and 4.3 NH per nm²", "note": "HCOOH + NH₂* → CHO₂* + NH₃, up to 4.3 per nm².", "r²SCAN+rVV10": -0.73, "rev-vdW-DF2": -0.67, "optB88-vdW": -0.75, "HSE06-D3(BJ)": -0.67, "ωB97M-V": -0.74}, {"member": "bare Cu(111)", "note": "HCOOH → CHO₂* + ½ H₂ (scission of its O–H bond), up to 6.7 per nm².", "r²SCAN+rVV10": -0.81, "rev-vdW-DF2": -0.52, "optB88-vdW": -0.62, "RPBE": 0.13}, {"member": "bare Mo(110)", "note": "HCOOH → CHO₂* + ½ H₂ (scission of its O–H bond), up to 7.2 per nm². Its own record lists a doubt.", "r²SCAN+rVV10": -2.39, "rev-vdW-DF2": -2.19, "optB88-vdW": -2.2, "RPBE": -1.19}, {"member": "bare Ru(0001)", "note": "HCOOH → CHO₂* + ½ H₂ (scission of its O–H bond), up to 7.6 per nm². Its own record lists a doubt.", "r²SCAN+rVV10": -1.51, "rev-vdW-DF2": -1.3, "optB88-vdW": -1.38, "RPBE": -0.58}, {"member": "bare TiN(100)", "note": "HCOOH → CHO₂* + ½ H₂ (scission of its O–H bond at the face's N), up to 5.6 per nm². Its own record lists a doubt.", "r²SCAN+rVV10": -2.55, "rev-vdW-DF2": -2.24, "optB88-vdW": -2.39, "RPBE": -1.57}, {"member": "bare W(110)", "note": "HCOOH → CHO₂* + ½ H₂ (scission of its O–H bond), up to 7.4 per nm². Its own record lists a doubt.", "r²SCAN+rVV10": -2.18, "rev-vdW-DF2": -2.01, "optB88-vdW": -2.1, "RPBE": -1.31}, {"member": "methylated amorphous SiO₂ (a model of SiOCH), with 2.8 Si–CH₃ and 1.4 OH per nm²", "note": "HCOOH + OH* → CHO₂* + H₂O, up to 1.4 per nm². Its own record lists a doubt.", "r²SCAN+rVV10": 0.07, "rev-vdW-DF2": 0.12, "optB88-vdW": 0.05, "HSE06-D3(BJ)": 0.08, "ωB97M-V": 0.03}], "agreement": {"margin": 0.03, "all methods but RPBE": {"on_each_member's_sign": {"agree": 9, "disagree": 0, "too_close_to_tell": 1}, "on_each_pair's_order": {"agree": 41, "disagree": 4}}, "all methods": {"on_each_member's_sign": {"agree": 8, "disagree": 1, "too_close_to_tell": 1}, "on_each_pair's_order": {"agree": 40, "disagree": 5}}, "rev-vdW-DF2 against r²SCAN+rVV10": {"on_each_member's_sign": {"agree": 10, "disagree": 0}, "on_each_pair's_order": {"agree": 41, "disagree": 4}, "mean_difference": 0.157, "mean_absolute_difference_as_percent_of_the_mean_size": 13.4, "mean_absolute_difference_in_changes_between_members_as_percent_of_their_mean_size": 11.0}, "optB88-vdW against r²SCAN+rVV10": {"on_each_member's_sign": {"agree": 10, "disagree": 0}, "on_each_pair's_order": {"agree": 41, "disagree": 3, "too_close_to_tell": 1}, "mean_difference": 0.081, "mean_absolute_difference_as_percent_of_the_mean_size": 8.3, "mean_absolute_difference_in_changes_between_members_as_percent_of_their_mean_size": 9.4}, "HSE06-D3(BJ) against r²SCAN+rVV10": {"on_each_member's_sign": {"agree": 5, "disagree": 0}, "on_each_pair's_order": {"agree": 10, "disagree": 0}, "mean_difference": 0.032, "mean_absolute_difference_as_percent_of_the_mean_size": 8.7, "mean_absolute_difference_in_changes_between_members_as_percent_of_their_mean_size": 8.9}, "ωB97M-V against r²SCAN+rVV10": {"on_each_member's_sign": {"agree": 4, "disagree": 0, "too_close_to_tell": 1}, "on_each_pair's_order": {"agree": 10, "disagree": 0}, "mean_difference": -0.022, "mean_absolute_difference_as_percent_of_the_mean_size": 5.7, "mean_absolute_difference_in_changes_between_members_as_percent_of_their_mean_size": 7.2}, "RPBE against r²SCAN+rVV10": {"on_each_member's_sign": {"agree": 4, "disagree": 1}, "on_each_pair's_order": {"agree": 9, "disagree": 1}, "mean_difference": 0.984, "mean_absolute_difference_as_percent_of_the_mean_size": 52.1, "mean_absolute_difference_in_changes_between_members_as_percent_of_their_mean_size": 16.3}}}, {"quantity": "the mean energy of adding a molecule, up to the full layer, in eV", "methods_and_checks": [{"for": ["amorphous Al₂O₃ with 7.2 OH per nm²", "amorphous HfO₂ with 6.7 OH per nm²", "amorphous SiO₂ with 4.1 OH per nm²", "amorphous Si₃N₄ with 4.3 NH₂ and 4.3 NH per nm²", "methylated amorphous SiO₂ (a model of SiOCH), with 2.8 Si–CH₃ and 1.4 OH per nm²"], "about": "Plane-wave PAW DFT on slabs in the DFT code, with no zero-point terms. Learned potentials proposed the packings, r²SCAN+rVV10 relaxed them, and any other method is a single point on those. Each energy is that of its own equation, and the full layer is by our own criterion. A lower packing may exist. This method's transition states missed our check against measurements: r²SCAN+rVV10 put 18 of 19, mostly of small molecules on silicon and metals, lower against the gas than experiments do, and was off by 0.38 eV on average (76% of their mean size, or 3.7 decades in a rate at 250 °C), and rev-vdW-DF2 by 0.30 eV (59%). A second check judged r²SCAN+rVV10's mean errors by pass marks that we fixed beforehand. Its measurements are mostly of small molecules, and its desorptions mostly of weakly bound ones, near 200 K. The 55 free-energy barriers to desorption from metals were 22% off, mostly too high, which passes, but is no better than guessing one value for all (rev-vdW-DF2 was 30% off, mostly too low, and misses). Without Au and Ag r²SCAN+rVV10's error is 32%, which would miss. The 31 on bare oxides and graphite were 18% off, which passes (rev-vdW-DF2 was 29% off, and misses). The 20 prefactors of desorption were 1.5 decades off, mostly too high, which only just passes, but is no better than guessing one value for all. The 16 free-energy barriers to a first reaction on metals were 26% off, mostly too low, which misses (rev-vdW-DF2 was 26% off, mostly too low, and misses). The 14 free-energy barriers to a layer's decomposition on metals were 51% off, mostly too high, which misses, and is no better than guessing one value for all (rev-vdW-DF2 was 50% off, and misses). The worst was four times too high, in a perfect layer that left its fragments no free site, and 3 more layers gave no value. The 10 chances that a precursor reacts at a collision were 4.2 decades off, too high in 8, which misses, and is no better than guessing one value for all (rev-vdW-DF2 was 4.0 decades off, too high in 8, and misses). About half of those references are our estimates from the dose that saturates a face, whereas the calculation is for its best site. The 12 chances that H₂ or CH₄ reacts at a collision with a metal were 1.6 decades off, too high in 12, which passes (rev-vdW-DF2 was 1.0 decades off, too high in 10, and passes). The 43 full layers' densities were 27% off, which misses. On metals the outcome was right for 42 of 43 molecules that react on heating, and 18 of 27 that leave whole, which misses. Another 5 of its slowest cases hadn't ended. No rate was checked for a precursor of Mo, Ru or Hf, on a native oxide, or for any precursor on a layer. These are calculated steps on ideal slabs, and no forecast of whether or where a film grows, even where the methods agree. A rule that we built on such steps called 22 of 50 published cases of selective deposition rightly (44%), where always saying “no selectivity” gets 25."}, {"for": ["bare Cu(111)", "bare Mo(110)", "bare Ru(0001)", "bare TiN(100)", "bare W(110)"], "about": "Plane-wave PAW DFT on slabs in the DFT code, with no zero-point terms. Learned potentials proposed the packings, r²SCAN+rVV10 relaxed them, and any other method is a single point on those. Each energy is that of its own equation, and the full layer is by our own criterion. A lower packing may exist. This method's transition states missed our check against measurements: r²SCAN+rVV10 put 18 of 19, mostly of small molecules on silicon and metals, lower against the gas than experiments do, and was off by 0.38 eV on average (76% of their mean size, or 3.7 decades in a rate at 250 °C), and rev-vdW-DF2 by 0.30 eV (59%). A second check judged r²SCAN+rVV10's mean errors by pass marks that we fixed beforehand. Its measurements are mostly of small molecules, and its desorptions mostly of weakly bound ones, near 200 K. The 55 free-energy barriers to desorption from metals were 22% off, mostly too high, which passes, but is no better than guessing one value for all (rev-vdW-DF2 was 30% off, mostly too low, and misses). Without Au and Ag r²SCAN+rVV10's error is 32%, which would miss. The 31 on bare oxides and graphite were 18% off, which passes (rev-vdW-DF2 was 29% off, and misses). The 20 prefactors of desorption were 1.5 decades off, mostly too high, which only just passes, but is no better than guessing one value for all. The 16 free-energy barriers to a first reaction on metals were 26% off, mostly too low, which misses (rev-vdW-DF2 was 26% off, mostly too low, and misses). The 14 free-energy barriers to a layer's decomposition on metals were 51% off, mostly too high, which misses, and is no better than guessing one value for all (rev-vdW-DF2 was 50% off, and misses). The worst was four times too high, in a perfect layer that left its fragments no free site, and 3 more layers gave no value. The 10 chances that a precursor reacts at a collision were 4.2 decades off, too high in 8, which misses, and is no better than guessing one value for all (rev-vdW-DF2 was 4.0 decades off, too high in 8, and misses). About half of those references are our estimates from the dose that saturates a face, whereas the calculation is for its best site. The 12 chances that H₂ or CH₄ reacts at a collision with a metal were 1.6 decades off, too high in 12, which passes (rev-vdW-DF2 was 1.0 decades off, too high in 10, and passes). The 43 full layers' densities were 27% off, which misses. On metals the outcome was right for 42 of 43 molecules that react on heating, and 18 of 27 that leave whole, which misses. Another 5 of its slowest cases hadn't ended. No rate was checked for a precursor of Mo, Ru or Hf, on a native oxide, or for any precursor on a layer. The agreement is also counted without RPBE, for lack of a dispersion term. These are calculated steps on ideal slabs, and no forecast of whether or where a film grows, even where the methods agree. A rule that we built on such steps called 22 of 50 published cases of selective deposition rightly (44%), where always saying “no selectivity” gets 25."}], "members": [{"member": "amorphous Al₂O₃ with 7.2 OH per nm²", "note": "HCOOH + OH* → CHO₂* + H₂O, up to 4.5 per nm². Its own record lists a doubt.", "r²SCAN+rVV10": -0.47, "rev-vdW-DF2": -0.42, "optB88-vdW": -0.48, "HSE06-D3(BJ)": -0.45, "ωB97M-V": -0.49}, {"member": "amorphous HfO₂ with 6.7 OH per nm²", "note": "HCOOH + OH* → CHO₂* + H₂O, up to 6.7 per nm².", "r²SCAN+rVV10": -0.36, "rev-vdW-DF2": -0.28, "optB88-vdW": -0.35, "HSE06-D3(BJ)": -0.34, "ωB97M-V": -0.38}, {"member": "amorphous SiO₂ with 4.1 OH per nm²", "note": "HCOOH + OH* → CHO₂* + H₂O, up to 4.1 per nm². Its own record lists a doubt.", "r²SCAN+rVV10": 0.25, "rev-vdW-DF2": 0.28, "optB88-vdW": 0.21, "HSE06-D3(BJ)": 0.26, "ωB97M-V": 0.21}, {"member": "amorphous Si₃N₄ with 4.3 NH₂ and 4.3 NH per nm²", "note": "HCOOH + NH₂* → CHO₂* + NH₃, up to 4.3 per nm².", "r²SCAN+rVV10": -0.49, "rev-vdW-DF2": -0.42, "optB88-vdW": -0.5, "HSE06-D3(BJ)": -0.42, "ωB97M-V": -0.5}, {"member": "bare Cu(111)", "note": "HCOOH → CHO₂* + ½ H₂ (scission of its O–H bond), up to 6.7 per nm².", "r²SCAN+rVV10": -0.83, "rev-vdW-DF2": -0.49, "optB88-vdW": -0.61, "RPBE": 0.38}, {"member": "bare Mo(110)", "note": "HCOOH → CHO₂* + ½ H₂ (scission of its O–H bond), up to 7.2 per nm². Its own record lists a doubt.", "r²SCAN+rVV10": -2.25, "rev-vdW-DF2": -2.05, "optB88-vdW": -2.16, "RPBE": -1.12}, {"member": "bare Ru(0001)", "note": "HCOOH → CHO₂* + ½ H₂ (scission of its O–H bond), up to 7.6 per nm². Its own record lists a doubt.", "r²SCAN+rVV10": -1.65, "rev-vdW-DF2": -1.39, "optB88-vdW": -1.47, "RPBE": -0.36}, {"member": "bare TiN(100)", "note": "HCOOH → CHO₂* + ½ H₂ (scission of its O–H bond at the face's N), up to 5.6 per nm². Its own record lists a doubt.", "r²SCAN+rVV10": -2.49, "rev-vdW-DF2": -2.19, "optB88-vdW": -2.37, "RPBE": -1.39}, {"member": "bare W(110)", "note": "HCOOH → CHO₂* + ½ H₂ (scission of its O–H bond), up to 7.4 per nm². Its own record lists a doubt.", "r²SCAN+rVV10": -2.26, "rev-vdW-DF2": -2.05, "optB88-vdW": -2.15, "RPBE": -1.12}, {"member": "methylated amorphous SiO₂ (a model of SiOCH), with 2.8 Si–CH₃ and 1.4 OH per nm²", "note": "HCOOH + OH* → CHO₂* + H₂O, up to 1.4 per nm². Its own record lists a doubt.", "r²SCAN+rVV10": 0.29, "rev-vdW-DF2": 0.33, "optB88-vdW": 0.27, "HSE06-D3(BJ)": 0.32, "ωB97M-V": 0.25}], "agreement": {"margin": 0.03, "all methods but RPBE": {"on_each_member's_sign": {"agree": 10, "disagree": 0}, "on_each_pair's_order": {"agree": 43, "disagree": 0, "too_close_to_tell": 2}}, "all methods": {"on_each_member's_sign": {"agree": 9, "disagree": 1}, "on_each_pair's_order": {"agree": 43, "disagree": 0, "too_close_to_tell": 2}}, "rev-vdW-DF2 against r²SCAN+rVV10": {"on_each_member's_sign": {"agree": 10, "disagree": 0}, "on_each_pair's_order": {"agree": 43, "disagree": 0, "too_close_to_tell": 2}, "mean_difference": 0.158, "mean_absolute_difference_as_percent_of_the_mean_size": 13.9, "mean_absolute_difference_in_changes_between_members_as_percent_of_their_mean_size": 11.1}, "optB88-vdW against r²SCAN+rVV10": {"on_each_member's_sign": {"agree": 10, "disagree": 0}, "on_each_pair's_order": {"agree": 43, "disagree": 0, "too_close_to_tell": 2}, "mean_difference": 0.065, "mean_absolute_difference_as_percent_of_the_mean_size": 7.1, "mean_absolute_difference_in_changes_between_members_as_percent_of_their_mean_size": 8.6}, "HSE06-D3(BJ) against r²SCAN+rVV10": {"on_each_member's_sign": {"agree": 5, "disagree": 0}, "on_each_pair's_order": {"agree": 9, "disagree": 0, "too_close_to_tell": 1}, "mean_difference": 0.03, "mean_absolute_difference_as_percent_of_the_mean_size": 8.1, "mean_absolute_difference_in_changes_between_members_as_percent_of_their_mean_size": 5.7}, "ωB97M-V against r²SCAN+rVV10": {"on_each_member's_sign": {"agree": 5, "disagree": 0}, "on_each_pair's_order": {"agree": 9, "disagree": 0, "too_close_to_tell": 1}, "mean_difference": -0.026, "mean_absolute_difference_as_percent_of_the_mean_size": 7.0, "mean_absolute_difference_in_changes_between_members_as_percent_of_their_mean_size": 3.5}, "RPBE against r²SCAN+rVV10": {"on_each_member's_sign": {"agree": 4, "disagree": 1}, "on_each_pair's_order": {"agree": 9, "disagree": 0, "too_close_to_tell": 1}, "mean_difference": 1.17, "mean_absolute_difference_as_percent_of_the_mean_size": 61.9, "mean_absolute_difference_in_changes_between_members_as_percent_of_their_mean_size": 11.7}}}]}